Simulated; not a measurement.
{"formula": "Lu0.125Y0.875VO3", "space_group": "Pnma", "property": "random alloy", "of": {"alloy": "Lu1-xYxVO3", "x": 0.875}, "method": {"name": "r²SCAN+U (U = 1 eV on V) on a special quasirandom cell of 80 atoms, at 0 K and without the entropy of mixing; the gap is HSE06's without spin–orbit coupling, from that cell's highest filled level to its lowest empty one", "program": "The DFT code, and icet 4.0 for the arrangement", "known_error": "In our tests on seven magnetic oxides of Ti or V, HSE06's gap was 0.9 to 2.2 eV wider than the measured one."}, "notes": ["The gap is that of one small arrangement, whose outermost levels may lie on a few atoms, so it can differ in a larger cell.", "In our tests two codes' mixing energies differed by up to 1.3 meV per atom, which here would be 0.06 eV in the interaction parameter.", "r²SCAN+U can choose the wrong magnetic order for an end member, or give one to a crystal that really has none.", "The cell holds only 2 Lu atoms, so it is a rough stand-in for a random alloy.", "The distances are means over each shared site's 8 nearest atoms."], "values": {"band_gap_eV": 2.41, "mixing_energy_meV_per_atom": 0.6, "interaction_parameter_eV_per_shared_site": 0.028, "formation_energy_eV_per_atom": -3.282, "net_spin_moment_μB_per_atom": 0.4, "mean_sizes_of_spin_moments_in_atomic_spheres_μB": {"V": 1.52}, "density_g_per_cm3": 5.87, "volume_Å3_per_atom": 11.24, "volume_above_vegards_law_percent": 0.0, "mean_nearest_neighbour_distances_Å": {"Lu–O": 2.4, "Y–O": 2.42}}, "structure": {"cell": {"a": 5.677, "b": 7.526, "c": 5.263}, "sites": [[{"Lu": 0.125, "Y": 0.875}, "4c", 0.0715, 0.25, 0.4804], ["V", "4a", 0, 0, 0], ["O", "4c", 0.4551, 0.25, 0.6156], ["O", "8d", 0.1887, 0.5574, 0.6946]], "relaxed_in": "r²SCAN+U", "starting_structure": "one between the relaxed LuVO3 and YVO3, both begun in the structure of LuVO3, which is a calculated one from the Materials Project"}, "ground_state": {"method": "r²SCAN+U", "program": "dft", "energy_above_hull_meV_per_atom": 1}, "notes_on_the_results": {"notes": ["The cell's spins were started in the ferromagnetic order that was found for YVO3, but any on Lu as they lie in LuVO3, with its ions' orbitals filled as in the end members. No other start was tried, so a lower state may exist, and a real alloy's spins may be disordered. The mixing energy is taken from each end member's own lowest state, which for LuVO3 is ferromagnetic.", "The structure is the supercell's average, in LuVO3's symmetry, and the atoms lie up to 0.05 Å from its sites. A learned potential took the relaxation's first steps, and DFT finished it.", "The formation energy is relative to hcp Lu (ferromagnetic in r²SCAN, unlike the real metal; the moments lower that metal by about 25 meV per Lu atom), hcp Y (ferromagnetic in r²SCAN, unlike the real metal; the moments lower that metal by about 40 meV per Y atom), V's fitted energy and O₂'s fitted energy."]}, "run_times": {"this_property": ["r²SCAN+U single point, 14 runs (20 atoms): from 8 s (24 k-points, spin-polarised, light settings) to 52 s (180 k-points, spin-polarised) on 4 vCPUs, summing to 6.1 min.", "r²SCAN+U single point, 17 runs (spin-polarised): from 15 s (20 atoms, 54 k-points, light settings) to 63 s (40 atoms, 96 k-points) on 16 vCPUs (AMD EPYC), summing to 8.3 min.", "r²SCAN+U search for the lowest filling of the orbitals, 4 runs (20 atoms, 18 k-points, spin-polarised, light settings): 44 s to 20 min each on 4 vCPUs, summing to 37 min.", "r²SCAN+U relaxation (20 atoms, 90 k-points, spin-polarised, 9 steps): 2.0 min on 4 vCPUs (AMD EPYC 9R45).", "r²SCAN+U relaxation, 2 runs (spin-polarised, 4 steps): 45 s (20 atoms, 192 k-points) and 65 s (40 atoms, 3×3×3 k-mesh) on 16 vCPUs (AMD EPYC).", "r²SCAN+U single point with band energies, 3 runs (20 atoms, 192 k-points, spin-polarised): from 30 s (bands at 7 k-points) to 2.5 min (bands at 74 k-points) on 4 vCPUs, summing to 4.3 min.", "The learned potential PET-OMat, first guess at the structure, which DFT may not use (20 atoms): 9 s on 4 vCPUs (Intel Xeon).", "r²SCAN+U single point, 10 runs (20 atoms): from 9 s (90 k-points, light settings) to 67 s (90 k-points, spin-polarised, light settings) on 4 vCPUs (AMD EPYC), summing to 6.9 min.", "r²SCAN+U single point, 24 runs (spin-polarised): from 17 s (20 atoms, 90 k-points, light settings) to 5.4 min (80 atoms, 48 k-points) on 16 vCPUs, summing to 28 min.", "r²SCAN+U relaxation, 4 runs (spin-polarised): from 31 s (20 atoms, 36 k-points, 8 steps) to 6.4 min (80 atoms, 3×3×3 k-mesh, 6 steps) on 16 vCPUs (AMD EPYC), summing to 8.8 min.", "r²SCAN+U single point with band energies, 6 runs (spin-polarised): from 15 s (20 atoms, 200 k-points, bands at 24 k-points) to 9.7 min (80 atoms, 48 k-points, bands at 60 k-points) on 16 vCPUs (AMD EPYC), summing to 34 min.", "The learned potential PET-OMat, relaxations of the shaken end members, with the choice of their supercell (80 atoms): 58 s on 4 vCPUs (AMD EPYC).", "icet and the learned potential PET-OMat, search for a special quasirandom structure, and its relaxation to start DFT from (80 atoms): 88 s on 4 vCPUs (AMD EPYC).", "HSE06 single point with band energies (80 atoms, 8 k-points, bands at 3 k-points, spin-polarised): 8.0 min on 32 vCPUs (AMD EPYC).", "Together these used 30 vCPU-hours.", "Its runs, timed or not, include those on its pure end members."]}}